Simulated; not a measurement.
{"formula": "RbAc2NpO6(O2)", "space_group": "P2/m", "property": "band gap", "method": {"name": "HSE06, without phonons or spin–orbit coupling, but for the values that name the coupling", "program": "dft", "known_error": "In our three tests on gaps that end in an empty f level, HSE06 without spin–orbit coupling lay 0 to 1.1 eV above the measured optical gap."}, "notes": ["The change that spin–orbit coupling makes to the gap is from HSE06 made self-consistent with it.", "Coordinates of k are in the reciprocal axes of the conventional cell."], "structure": {"cell": {"a": 4.262, "b": 8.734, "c": 5.53, "beta": 97.37}, "sites": [["Rb", "1a", 0, 0, 0], ["Ac", "2l", 0.5, 0.2779, 0.5], ["Np", "1b", 0, 0.5, 0], ["O", "2m", 0.4308, 0, 0.6185], ["O", "2n", 0.424, 0.5, 0.2168], ["O", "4o", 0.0509, 0.3199, 0.7716]], "relaxed_in": "r²SCAN", "starting_structure": "a calculated one from the Alexandria database"}, "values": {"band_gap_eV": 2.22, "gap_type": "direct", "valence_top_at": "zone-boundary point k = (0.5, 0, 0)", "conduction_bottom_at": "zone-boundary point k = (0.5, 0, 0)", "least_direct_gap_eV": 2.22, "band_gap_with_spin_orbit_eV": 2.06, "gap_type_with_spin_orbit": "indirect, but nearly direct", "least_direct_gap_with_spin_orbit_eV": 2.07}, "ground_state": {"method": "r²SCAN", "program": "dft", "energy_above_hull_meV_per_atom": 81, "band_gap_eV": 0.68, "band_gap_with_spin_orbit_eV": 0.6, "magnetic_order": "none"}, "notes_on_the_results": {"notes": ["The coupling changes the ground state's gap by at most a third, and on average narrows its direct gaps by under a third of the least one, so the bands are taken not to be inverted by it."]}, "run_times": {"this_property": ["HSE06 single point with band energies, 3 runs (12 atoms): from 4.5 min (40 k-points, bands at 5 k-points) to 13 min (84 k-points, bands at 7 k-points) on 16 vCPUs (Intel Xeon), summing to 29 min.", "HSE06+SOC single point with band energies (12 atoms, 45 k-points, bands at 2 k-points): 11 min on 32 vCPUs (Intel Xeon).", "Together these used 14 vCPU-hours."]}}